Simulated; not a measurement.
{"formula": "Rb2AuF6", "space_group": "C2/m", "property": "refractive index and optical absorption", "method": {"name": "r²SCAN by independent particles, moved to HSE06's gap, without excitons, local fields, phonons or spin–orbit coupling", "program": "dft", "known_error": "We have no test on magnets, and in our tests on 54 other crystals with direct gaps over 1.2 eV, it missed the refractive index measured below the gap by 3% on average."}, "notes": ["The onsets share the error of HSE06's gap. We have no test on such magnets, and in our tests on 44 magnetic insulators of 3d metals HSE06 missed the measured gap by 0.7 eV on average.", "The remaining notes are on the crystal's structure and ground state.", "r²SCAN can choose the wrong magnetic order, or give one to a crystal that really has none."], "caution": "Some of these results are doubtful; see the notes after them.", "structure": {"cell": {"a": 10.746, "b": 5.869, "c": 4.772, "beta": 89.87}, "sites": [["Rb", "4i", 0.3278, 0, 0.7151], ["Au", "2a", 0, 0, 0], ["F", "4i", 0.1755, 0, 0.2217], ["F", "8j", 0.0735, 0.2396, 0.7728]], "relaxed_in": "r²SCAN", "starting_structure": "a calculated one from the Alexandria database"}, "values": {"refractive_index_at_long_wavelengths": 1.67, "electronic_permittivity": 2.79, "refractive_index_at_589_nm": 1.72, "refractive_index_at_589_nm_by_polarisation": {"at 13° from c": 1.65, "along b": 1.69, "at 13° from a": 1.81}, "birefringence_at_long_wavelengths": 0.11, "birefringence_at_589_nm": 0.165, "abbe_number": null, "onset_of_direct_absorption_at_1_per_μm_eV": 2.66, "onset_above_band_gap_eV": 0.08, "onset_of_direct_absorption_at_10_per_μm_eV": 4.69, "direct_absorption_at_589_nm_per_μm": 0, "efficiency_of_an_ideal_solar_cell_0.5_μm_thick_by_direct_absorption_percent": 6.0}, "ground_state": {"method": "r²SCAN", "program": "dft", "energy_above_hull_meV_per_atom": 0, "magnetic_order": "antiferromagnetic"}, "notes_on_the_results": {"notes": ["Every transition is moved up by 1.40 eV, which makes the least direct gap 2.60 eV, as in HSE06. That is also its band gap, to within 0.02 eV.", "The transition across r²SCAN's least direct gap is forbidden or nearly so: its Kane energy 2|p|²/m is under 0.01 eV. No transition at that point up to 3.0 eV higher has a mean Kane energy of 1 eV.", "Some polarisation reaches 1 per μm at 2.64 eV, but from 3.27 to 4.10 eV none does, and only at 4.26 eV do they all. The first polarisation lies along a and the last at 20° from c, 71° apart. In between, the strongest absorption falls back to 0.00 per μm, at 3.41 eV.", "Up to 10 eV, the mean ε₂, smoothed by 0.1 eV, has peaks of 0.31 at 2.7 eV, 5.9 at 4.9 eV, 1.5 at 6.3 eV and 6.6 at 7.3 eV.", "The mean index rises by 0.0719 from 656 to 486 nm, for an Abbe number of 10.0, which doesn't count, since the crystal absorbs at or near those wavelengths.", "Sunlight (AM1.5G) offers 5.3 mA/cm² above the band gap of 2.58 eV, of which a film 500 nm thick on a mirror, with no reflection at its front, absorbs 2.9. With only the radiative loss of a perfect absorber with that gap, a film's efficiency would be 6.0%. That is as uncertain as the absorption near the edge.", "The shift exceeds the gap that it corrects, so the strength of the absorption near the edge is uncertain. Where that absorption is strong, the index is uncertain too, even at long wavelengths. In a magnet one shift for all transitions is crude, and those within an ion's own shell, which colour many such crystals, are missing. If p, d or f levels of Au form a band edge, spin–orbit coupling mixes them, which can brighten a weak or forbidden transition, though not one that parity forbids, and can shrink the spread between polarisations.", "A weaker band lies below the main absorption, and the onset at 1 per μm may be either's.", "The remaining notes are on the crystal's structure and ground state.", "Without a U, the gap in r²SCAN of a compound with moments on an open d shell can be several times too narrow."]}, "run_times": {"this_property": ["HSE06 single point with band energies (18 atoms, 30 k-points, bands at 6 k-points, spin-polarised): 67 s on 16 vCPUs (Intel Xeon).", "r²SCAN single point with independent-particle optics (18 atoms, 128 k-points, 141 bands, k·p interpolation between the k-points, spin-polarised): 60 s on 16 vCPUs (Intel Xeon).", "r²SCAN single point with independent-particle optics (18 atoms, 128 k-points, 1 k-point for the optics, 25 empty bands, spin-polarised): 46 s on 16 vCPUs (Intel Xeon).", "Together these used 46 vCPU-minutes."]}}